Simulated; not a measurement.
{"formula": "Li2NiGaO4", "space_group": "P2/m", "property": "refractive index and optical absorption", "method": {"name": "r²SCAN+U by independent particles, moved to HSE06's gap, without excitons, local fields, phonons or spin–orbit coupling", "program": "dft", "known_error": "We have no test on magnets, and in our tests on 54 other crystals with direct gaps over 1.2 eV, it missed the refractive index measured below the gap by 3% on average."}, "notes": ["HSE06 can hold up moments and open a false gap in a compound that is really a metal, as many with one d electron or a mixed valence are.", "The onsets share the error of HSE06's gap. In our tests on 44 magnetic insulators of 3d metals, HSE06 missed the measured gap, mostly an edge of absorption, by 0.7 eV on average, and was usually too wide.", "Coordinates of k are in the reciprocal axes of the conventional cell.", "The remaining notes are on the crystal's structure and ground state.", "In our tests on oxides, the gap in r²SCAN with a U missed measured ones by 0.5 eV on average, and was about as often too wide as too narrow.", "r²SCAN+U can choose the wrong magnetic order, or give one to a crystal that really has none."], "caution": "Some of these results are doubtful; see the notes after them.", "values": {"refractive_index_at_long_wavelengths": 2.22, "electronic_permittivity": 4.95, "refractive_index_at_589_nm": 2.67, "refractive_index_at_589_nm_by_polarisation": {"at 9° from c": 2.27, "along b": 2.8, "nearly perpendicular to the bc plane": 2.91}, "birefringence_at_long_wavelengths": 0.345, "birefringence_at_589_nm": 0.642, "abbe_number": null, "onset_of_direct_absorption_at_1_per_μm_eV": 2.23, "onset_above_band_gap_eV": 0.42, "onset_of_direct_absorption_at_10_per_μm_eV": 2.33, "direct_absorption_at_589_nm_per_μm": 0, "efficiency_of_an_ideal_solar_cell_0.5_μm_thick_by_direct_absorption_percent": 13.8}, "structure": {"cell": {"a": 5.09, "b": 2.835, "c": 5.112, "beta": 111.09}, "sites": [["Li", "1a", 0, 0, 0], ["Li", "1e", 0.5, 0.5, 0], ["Ni", "1f", 0, 0.5, 0.5], ["Ga", "1g", 0.5, 0, 0.5], ["O", "2m", 0.2304, 0, 0.7137], ["O", "2n", 0.2687, 0.5, 0.2638]], "relaxed_in": "r²SCAN+U (U = 2.4 eV on Ni)", "starting_structure": "a calculated one from the Alexandria database"}, "ground_state": {"method": "r²SCAN+U", "program": "dft", "energy_above_hull_meV_per_atom": 35, "magnetic_order": "ferromagnetic"}, "notes_on_the_results": {"notes": ["Every transition is moved up by 1.64 eV, which makes the least direct gap 2.23 eV, as in HSE06. The band gap in HSE06 is 1.81 eV, and without phonons nothing is absorbed between the two.", "The transition across r²SCAN+U's least direct gap, at a point near k = (0.33, 0.5, 0.27), is weak: its Kane energy 2|p|²/m is 0.14 eV, as a mean over polarisations. The first transition at that point whose mean Kane energy is 1 eV or more lies 2.96 eV higher.", "The polarisations' onsets lie close together: their spread, from where one reaches 1 per μm to where all do, is 0.07 eV.", "Up to 9 eV, the mean ε₂, smoothed by 0.1 eV, has peaks of 6.4 at 2.5 eV, 3.0 at 4.1 eV, 3.4 at 5.7 eV and 3.3 at 6.6 eV.", "The mean index rises by 0.1269 from 656 to 486 nm, for an Abbe number of 13.2, which doesn't count, since the crystal absorbs at or near those wavelengths.", "Sunlight (AM1.5G) offers 19.3 mA/cm² above the band gap of 1.81 eV, of which a film 500 nm thick on a mirror, with no reflection at its front, absorbs 10.0 by direct transitions. With only the radiative loss of a perfect absorber with that gap, a film's efficiency would be 13.8%. With so indirect a gap a real film also absorbs with a phonon's help, as silicon does, and could be far more efficient. That is as uncertain as the absorption near the edge.", "The shift exceeds the gap that it corrects, so the strength of the absorption near the edge is uncertain. Where that absorption is strong, the index is uncertain too, even at long wavelengths. In a magnet one shift for all transitions is crude, and those within an ion's own shell, which colour many such crystals, are missing."]}, "run_times": {"this_property": ["HSE06 single point with band energies (8 atoms, 96 k-points, bands at 6 k-points, spin-polarised): 25 s on 16 vCPUs (Intel Xeon).", "r²SCAN+U single point with independent-particle optics (8 atoms, 560 k-points, 280-point k-mesh for the optics, 55 bands, k·p interpolation between the k-points, spin-polarised): 27 s on 16 vCPUs (Intel Xeon).", "r²SCAN+U single point with independent-particle optics (8 atoms, 560 k-points, 1 k-point for the optics, 16 empty bands, spin-polarised): 26 s on 16 vCPUs (Intel Xeon).", "Together these used 21 vCPU-minutes."]}}